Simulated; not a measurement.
{"formula": "OsBr5Cl", "space_group": "P-1", "property": "effective masses", "method": {"name": "r²SCAN+rVV10 without spin–orbit coupling or phonons, as the bare bands' conductivity masses, averaged over each edge's carriers at 300 K", "program": "The DFT code and BoltzTraP2 26.3.1", "known_error": "We have no test on magnets, whose masses depend strongly on the functional."}, "notes": ["A carrier's mass is the harmonic mean over directions.", "The distance to the next band is the least at one k-point, among the states within 0.1 eV of the edge.", "Spin–orbit coupling on its heavy atoms can change the masses markedly.", "The moments are held in their order, which a real crystal may have lost at 300 K. Another order, even of nearly the same energy, can halve or double a heavy mass.", "Values are capped at 50 mₑ. A heavier mass is only rough, and the interpolation's noise can make it far too light.", "The remaining notes are on the crystal's structure and ground state.", "The ground state's two gaps alone don't show whether spin–orbit coupling has inverted the bands.", "Without a U, the gap in r²SCAN+rVV10 of a compound with moments on an open d shell can be several times too narrow.", "The magnetic orders were compared without spin–orbit coupling, which is strong on Os, and can change which is lowest.", "r²SCAN+rVV10 can choose the wrong magnetic order, or give one to a crystal that really has none."], "caution": "Some of these results are doubtful; see the notes after them.", "values": {"electron_mass_mₑ": 2.9, "electron_masses_by_direction_mₑ": {"at 9° from c": 1.1, "at 9° from the normal to the ac plane": 7.8, "normal to the bc plane": "over 50"}, "electron_mass_within_layers_mₑ": 1.9, "electron_density_of_states_mass_mₑ": 4.5, "effective_density_of_conduction_states_at_300_K_per_cm3": 2.4e+20, "distance_to_the_next_conduction_band_of_its_spin_eV": 0.17, "hole_mass_mₑ": 0.79, "hole_masses_by_direction_mₑ": {"at 14° from b": 0.31, "at 18° from [011]": 1.8, "normal to the bc plane": 39}, "hole_mass_within_layers_mₑ": 0.53, "hole_density_of_states_mass_mₑ": 1.8, "effective_density_of_valence_states_at_300_K_per_cm3": 5.9e+19, "distance_to_the_next_valence_band_of_its_spin_eV": 0.21}, "structure": {"cell": {"a": 6.71, "b": 7.478, "c": 9.076, "alpha": 103.71, "beta": 112.01, "gamma": 86.77}, "sites": [["Os", "1a", 0, 0, 0], ["Os", "1b", 0, 0, 0.5], ["Br", "2i", 0.0568, 0.1467, 0.2954], ["Br", "2i", 0.181, 0.7214, 0.0687], ["Br", "2i", 0.2177, 0.2602, 0.7143], ["Br", "2i", 0.2952, 0.5307, 0.6101], ["Br", "2i", 0.3331, 0.8318, 0.5221], ["Cl", "2i", 0.3222, 0.1365, 0.053]], "relaxed_in": "r²SCAN+rVV10", "starting_structure": "a calculated one from the Alexandria database"}, "ground_state": {"method": "r²SCAN+rVV10", "program": "dft", "energy_above_hull_meV_per_atom": 70, "magnetic_order": "antiferromagnetic"}, "notes_on_the_results": {"notes": ["Electrons: 1.12 mₑ at 9° from c, 7.77 at 9° from the normal to the ac plane and 130 normal to the bc plane, with a harmonic mean of 2.91. Within the layers the mass runs from 1.12 mₑ at 9° from c to 7.77 at 9° from the normal to the ac plane, with a harmonic mean of 1.95. Their density-of-states mass, with all bands and valleys, is 4.49 mₑ. At the edge's own wavevector, the next band of its spin lies 0.34 eV higher. Among the states within 0.1 eV of the edge, that vertical distance falls to about 0.17 eV.", "The gap of these bands, 0.16 eV, is well under HSE06's, 0.71, so their edges may be other states than the real ones, or have other shapes.", "The magnetic cell is twice as large as the crystal's primitive cell. That folds the bands, so the next band can be the same one, brought from another wavevector."]}, "run_times": {"this_property": ["r²SCAN+rVV10 single point with band energies, 6 runs (28 atoms, 140 k-points, spin-polarised): from 2.1 min (bands at 284 k-points) to 6.2 min (bands at 320 k-points) on 16 vCPUs (Intel Xeon), summing to 23 min.", "BoltzTraP2, band interpolation and Boltzmann transport (28 atoms, 12 bands, 814 irreducible k-points): 23 s on 4 vCPUs (AMD EPYC).", "Together these used 6.1 vCPU-hours."]}}